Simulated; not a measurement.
{"formula": "Hg3(PO4)Cl", "space_group": "P2_13", "property": "phonon spectrum", "method": {"name": "harmonic phonons by finite displacements in r²SCAN", "program": "Our DFT code for the forces and phonopy 4.13 for the interpolation, with our own scripts for the force constants and sums", "known_error": "In our tests of r²SCAN, 11 of 136 crystals with a measured structure had an imaginary mode, and in 7 crystals whose lowest mode was at 20i to 73i cm⁻¹, VASP's lay within 9 cm⁻¹ of it."}, "notes": ["The force constants are from frozen waves at 4 distinct wavevectors, on a superlattice that is at least 16 Å across.", "The LO–TO splitting is from Born charges and ε∞ found by perturbation theory in our DFT code with r²SCAN.", "The optical frequencies at Γ are without the shift of the longitudinal modes.", "The zone's boundary is listed only where a wave doubles the cell.", "The dispersion's lines are in the reciprocal axes of the conventional cell, and run from Γ up to the wave that doubles the primitive cell. A point with * is interpolated, which is least sure for the lowest branches, and can make a real mode imaginary. At ζ = 0 the longitudinal modes have their shift for that direction. A mode with * that lies below the lowest calculated one may be the interpolation's own error. Only the lowest and the highest modes are listed, and … stands for the rest.", "A negative frequency is an imaginary one.", "The values leave out spin–orbit coupling.", "The remaining notes are on the crystal's structure and ground state.", "The gap in r²SCAN is typically 20 to 30% too narrow, by our tests."], "caution": "Some of these results are doubtful; see the notes after them.", "values": {"has_imaginary_modes": true, "most_imaginary_frequency_cm-1": -10, "most_imaginary_at": "M", "highest_frequency_cm-1": 1048, "optical_frequencies_at_gamma_cm-1": [-7, -7, -7, 20, 20, 26, 37, 37, 37, 45, 45, 45, 53, 53, 57, 59, 59, 59, 64, 64, 64, 98, 98, 106, 106, 106, 110, 110, 110, 112, 124, 124, 124, 134, 134, 134, 142, 142, 148, 148, 148, 155, 155, 159, 161, 161, 161, 167, 167, 167, 173, 173, 173, 175, 176, 176, 176, 236, 236, 236, 243, 243, 243, 246, 246, 275, 283, 283, 283, 416, 416, 416, 419, 419, 434, 434, 434, 550, 550, 550, 551, 551, 555, 555, 555, 562, 565, 565, 565, 893, 893, 894, 894, 894, 896, 896, 896, 897, 917, 917, 917, 1018, 1039, 1039, 1039], "highest_longitudinal_frequency_at_gamma_cm-1": 1048, "frequencies_at_zone_boundary_cm-1": {"M": [-10, -10, -6, -6, 28, 28, 29, 29, 39, 39, 41, 41, 48, 48, 52, 52, 58, 58, 58, 58, 78, 78, 78, 78, 84, 84, 96, 96, 101, 101, 106, 106, 126, 126, 127, 127, 137, 137, 138, 138, 143, 143, 146, 146, 153, 153, 154, 154, 161, 161, 164, 164, 169, 169, 172, 172, 180, 180, 194, 194, 239, 239, 246, 246, 246, 246, 249, 249, 289, 289, 291, 291, 414, 414, 416, 416, 421, 421, 422, 422, 550, 550, 551, 551, 552, 552, 557, 557, 571, 571, 573, 573, 895, 895, 895, 895, 897, 897, 900, 900, 912, 912, 930, 930, 1033, 1033, 1045, 1045], "X": [-9, -9, 11, 11, 21, 21, 29, 29, 35, 35, 39, 39, 45, 45, 48, 48, 57, 57, 60, 60, 68, 68, 74, 74, 97, 97, 100, 100, 103, 103, 110, 110, 122, 122, 128, 128, 132, 132, 139, 139, 148, 148, 150, 150, 153, 153, 156, 156, 161, 161, 166, 166, 170, 170, 172, 172, 179, 179, 192, 192, 237, 237, 244, 244, 246, 246, 248, 248, 282, 282, 289, 289, 414, 414, 417, 417, 424, 424, 429, 429, 550, 550, 550, 550, 553, 553, 558, 558, 566, 566, 573, 573, 894, 894, 895, 895, 896, 896, 900, 900, 906, 906, 934, 934, 1029, 1029, 1045, 1045], "R": [12, 12, 12, 12, 20, 20, 20, 20, 44, 44, 44, 44, 52, 52, 52, 52, 56, 56, 56, 56, 82, 82, 82, 82, 89, 89, 89, 89, 96, 96, 96, 96, 128, 128, 128, 128, 135, 135, 135, 135, 145, 145, 145, 145, 155, 155, 155, 155, 162, 162, 162, 162, 165, 165, 165, 165, 189, 189, 189, 189, 246, 246, 246, 246, 246, 246, 246, 246, 296, 296, 296, 296, 414, 414, 414, 414, 416, 416, 416, 416, 550, 550, 550, 550, 554, 554, 554, 554, 574, 574, 574, 574, 895, 895, 895, 895, 896, 896, 896, 896, 926, 926, 926, 926, 1042, 1042, 1042, 1042]}, "dispersion_cm-1": {"(ζ, 0, 0)": {"ζ = 0": [-7, -7, 0, 0, 0, 11, 20, 20, 26, 37, 37, 37, 45, 45, 46, 53, 53, 57, 59, 59, 60, 64, 64, 66, 98, 98, "…", 917, 917, 947, 1018, 1039, 1039, 1048], "ζ = 1/4*": [-12, -3, 2, 14, 17, 18, 22, 26, 35, 36, 40, 40, 41, 44, 45, "…", 943, 1022, 1035, 1042, 1047], "ζ = 1/2": [-9, -9, 11, 11, 21, 21, 29, 29, 35, 35, 39, 39, 45, 45, 48, 48, 57, 57, 60, 60, 68, 68, 74, 74, 97, 97, 100, 100, 103, 103, "…", 900, 900, 906, 906, 934, 934, 1029, 1029, 1045, 1045]}, "(ζ, ζ, 0)": {"ζ = 0": [-7, -7, 0, 0, 0, 11, 20, 20, 26, 37, 37, 37, 45, 45, 46, 53, 53, 57, 59, 59, 60, 64, 64, 66, 98, 98, "…", 917, 917, 947, 1018, 1039, 1039, 1048], "ζ = 1/4*": [-12, -9, -3, 8, 20, 24, 27, 29, 34, 38, 39, 40, 45, 47, 50, "…", 939, 1025, 1035, 1044, 1046], "ζ = 7/24*": [-12, -8, -4, 10, 19, 25, 29, 29, 36, 37, 39, 41, 46, 48, 50, "…", 937, 1027, 1034, 1044, 1046], "ζ = 1/2": [-10, -10, -6, -6, 28, 28, 29, 29, 39, 39, 41, 41, 48, 48, 52, 52, 58, 58, 58, 58, 78, 78, 78, 78, 84, 84, 96, 96, 101, 101, 106, 106, "…", 900, 900, 912, 912, 930, 930, 1033, 1033, 1045, 1045]}, "(ζ, ζ, ζ)": {"ζ = 0": [-7, -7, 0, 0, 0, 11, 20, 20, 26, 37, 37, 37, 45, 45, 46, 53, 53, 57, 59, 59, 60, 64, 64, 66, 98, 98, "…", 917, 917, 947, 1018, 1039, 1039, 1048], "ζ = 1/8*": [-14, -6, 5, 8, 9, 24, 25, 27, 31, 34, 38, 41, 42, 42, 48, "…", 944, 1021, 1036, 1042, 1047], "ζ = 1/4*": [-12, -9, 8, 11, 19, 22, 25, 31, 37, 38, 41, 43, 43, 48, 52, "…", 937, 1028, 1036, 1044, 1046], "ζ = 1/2": [12, 12, 12, 12, 20, 20, 20, 20, 44, 44, 44, 44, 52, 52, 52, 52, 56, 56, 56, 56, 82, 82, 82, 82, 89, 89, 89, 89, 96, 96, 96, 96, 128, 128, 128, 128, 135, 135, 135, 135, 145, 145, 145, 145, 155, 155, 155, 155, 162, 162, 162, 162, 165, 165, 165, 165, 189, 189, 189, 189, "…", 574, 574, 574, 574, 895, 895, 895, 895, 896, 896, 896, 896, 926, 926, 926, 926, 1042, 1042, 1042, 1042]}}, "density_of_states": {"bin_width_cm-1": 100, "percent_of_modes": [24, 30, 11, 0, 7, 11, 0, 0, 7, 4, 4], "percent_imaginary": 1.9}, "mean_frequency_cm-1": null, "zero_point_energy_meV_per_atom": null, "vibrational_entropy_J_per_K_mol_atoms": null, "isochoric_heat_capacity_J_per_K_mol_atoms": null}, "structure": {"cell": {"a": 8.348}, "sites": [["Hg", "12b", 0.0506, 0.3966, 0.3524], ["P", "4a", 0.4804, 0.4804, 0.4804], ["O", "4a", 0.375, 0.375, 0.375], ["O", "12b", 0.0942, 0.1212, 0.4107], ["Cl", "4a", 0.734, 0.734, 0.734]], "relaxed_in": "r²SCAN", "starting_structure": "a measured one from the Crystallography Open Database"}, "ground_state": {"method": "r²SCAN", "program": "our DFT code", "energy_above_hull_meV_per_atom": 6, "magnetic_order": "none"}, "notes_on_the_results": {"notes": ["There are imaginary modes at 3 of the 4 wavevectors that were calculated. The lowest calculated mode is 10i cm⁻¹ at M. It has 95% of its kinetic energy on Hg. Hg moves furthest. So the crystal would probably distort at 0 K, unless zero-point motion prevents it. Heat can make such a structure stable, which harmonic phonons can't show.", "The sums over the modes don't count as values, since they need every mode to be real. With every imaginary mode, which is 1.9% of all, taken as a real one of the same size, the sums over the zone give a mean frequency of 318 cm⁻¹, a zero-point energy of 59.1 meV per atom, and at 298 K an entropy of 31.4 and a heat capacity of 19.7 J/(K·mol of atoms). The lowest gap in the spectrum runs from 196 to 236 cm⁻¹."]}, "run_times": {"this_property": ["Our DFT code, r²SCAN single point (36 atoms, 32 k-points): 40 s on 4 vCPUs (Intel Xeon).", "Our DFT code, r²SCAN single point, 81 runs: from 12 s (36 atoms, 32 k-points) to 2.7 min (72 atoms, 16 k-points) on 16 vCPUs, summing to 97 min.", "Our DFT code, r²SCAN DFPT permittivity and Born charges with their ground state (36 atoms, 32 k-points, further k-points of its own for the field's response): 38 s on 16 vCPUs (Intel Xeon).", "phonopy, phonon spectrum and thermal properties from given force constants (36 atoms): 9 s on 4 vCPUs (Intel Xeon).", "phonopy, phonon density of states from given force constants (36 atoms): 2 s on 4 vCPUs (Intel Xeon).", "phonopy, phonon dispersion from given force constants (36 atoms): 2 s on 4 vCPUs (Intel Xeon).", "Together these used 26 vCPU-hours."]}}